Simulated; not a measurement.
{"formula": "C8H2I3NO4Pb", "space_group": "P3_1", "property": "orbital make-up of the electronic states", "method": {"name": "r²SCAN+rVV10, with Löwdin's projections of the states", "program": "our DFT code", "known_error": "In our tests on 61 crystals, our DFT code and VASP agreed within 0.05 eV on a centre and 1 point on a share nine times in ten, but another choice of orbitals often changes a share by 10 to 60% of itself, and typically moves a centre by 0.1 eV, or by 0.3 for an early metal's d and 0.7 for a metal's p."}, "notes": ["Our DFT code projects the states on free atoms' orbitals, made orthogonal by Löwdin's method, and our own script averages over energy, so counts and shares are approximate.", "A shell's centre is the mean energy of the middle 80% of its filled states, over all its element's atoms, and its marks are the means around their 10% and 90% points. Its count includes its share of the bonds, so a formally empty shell has one too.", "Energies are from the valence-band top, and states are counted down to −12 eV, or −17 for Pb 6s. A shell may have gaps between its marks, so its centre is a mean and needn't be a level. Weight in a distant band can pull a mark far out, and the centre too.", "The shares of the highest filled and the lowest empty state are means over any states that are degenerate with them. Those within 0.3 eV can differ, since a flatter band nearby can outweigh that state.", "The rest of the states lies in shells that aren't named, such as most elements' outer s, or in no orbital, as between the atoms.", "These states are calculated without spin–orbit coupling, which would split I 5p and Pb 6p.", "The remaining notes are on the crystal's structure and ground state.", "The gap in r²SCAN+rVV10 is typically 20 to 30% too narrow, by our tests."], "caution": "Some of these results are doubtful; see the notes after them.", "structure": {"cell": {"a": 9.342, "c": 12.066}, "sites": [["Pb", "3a", 0.0433, 0.1456, -0.0039], ["C", "3a", 0.1941, 0.0583, 0.2384], ["C", "3a", 0.3744, 0.1765, 0.217], ["C", "3a", 0.3947, 0.2165, 0.866], ["C", "3a", 0.4286, 0.344, 0.2042], ["C", "3a", 0.4907, 0.1249, 0.2128], ["C", "3a", 0.5383, 0.1336, 0.5202], ["C", "3a", 0.5787, 0.3412, 0.8673], ["C", "3a", 0.5962, 0.3045, 0.5233], ["O", "3a", 0.088, 0.0238, 0.1633], ["O", "3a", 0.1535, 0.0006, 0.3349], ["O", "3a", 0.3239, 0.1737, 0.958], ["O", "3a", 0.3312, 0.1704, 0.7717], ["N", "3a", 0.3726, 0.0205, 0.5049], ["H", "3a", 0.0937, 0.4455, 0.8179], ["H", "3a", 0.3139, 0.0549, 0.4485], ["I", "3a", 0.1296, 0.5418, 0.5507], ["I", "3a", 0.1702, 0.7469, 0.882], ["I", "3a", 0.42, 0.3817, 0.5166]], "relaxed_in": "r²SCAN+rVV10", "starting_structure": "a measured one from the Crystallography Open Database"}, "values": {"filled_shells": {"Pb 6s": {"electrons_per_atom": 1.9, "centre_eV": -6.17, "lower_mark_eV": -9.4, "upper_mark_eV": -1.5}, "Pb 6p": {"electrons_per_atom": 0.9, "centre_eV": -4.22, "lower_mark_eV": -8.2, "upper_mark_eV": -1.5}, "C 2p": {"electrons_per_atom": 2.3, "centre_eV": -5.61, "lower_mark_eV": -10.0, "upper_mark_eV": -1.4}, "O 2p": {"electrons_per_atom": 4.7, "centre_eV": -4.03, "lower_mark_eV": -8.0, "upper_mark_eV": -1.4}, "N 2p": {"electrons_per_atom": 4.0, "centre_eV": -5.86, "lower_mark_eV": -9.6, "upper_mark_eV": -1.1}, "H 1s": {"electrons_per_atom": 0.5, "centre_eV": -7.67, "lower_mark_eV": -9.8, "upper_mark_eV": -5.5}, "I 5p": {"electrons_per_atom": 4.9, "centre_eV": -2.33, "lower_mark_eV": -5.1, "upper_mark_eV": -1.0}}, "shares_within_0.3_eV_of_the_valence_band_top_percent": {"C 2p": 40, "I 5p": 29, "N 2p": 18, "O 2p": 7, "Pb 6s": 2, "Pb 6p": 1, "the rest": 2}, "shares_within_0.3_eV_of_the_conduction_band_bottom_percent": {"I 5p": 45, "C 2p": 22, "Pb 6p": 3, "O 2p": 1, "N 2p": 1, "the rest": 29}, "shares_of_the_highest_filled_state_percent": {"C 2p": 39, "I 5p": 31, "N 2p": 17, "O 2p": 7, "Pb 6s": 3, "the rest": 2}, "shares_of_the_lowest_empty_state_percent": {"I 5p": 46, "C 2p": 21, "Pb 6p": 2, "O 2p": 1, "N 2p": 1, "the rest": 30}}, "ground_state": {"method": "r²SCAN+rVV10", "program": "our DFT code", "energy_above_hull_meV_per_atom": 302, "magnetic_order": "none"}, "notes_on_the_results": {"notes": ["What a shell has below the lowest energy that is counted, as in the 2s bands of N, O and F, is left out, so its count can be short. That limit may run through a band here, so the marks and centres of C 2p may depend on it."]}, "run_times": {"this_property": ["Our DFT code, r²SCAN+rVV10 single point with density of states (57 atoms, 3×3×3 k-mesh, 245-point k-mesh for the density of states): 5.6 min on 16 vCPUs (AMD EPYC)."]}}